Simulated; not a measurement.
{"material": "amorphous Al₀.₆Mg₀.₄O₁.₃ on monolayer WS₂", "family": "amorphous insulators on monolayer channels", "design": {"channel": "WS2", "host": "Al", "guest": "Mg", "share": 0.4, "nitrogen": 0}, "what": "one periodic stack of amorphous Al₀.₆Mg₀.₄O₁.₃ and monolayer WS₂, with two interfaces", "formula": "Al36Mg24W12H8O82S24", "method": "A stack is periodic, with one perfect trigonal prismatic sheet of 12 formula units between the two faces of a film of the insulator. The film was melted and quenched alone by the learned potential PET-MAD, with every mass set to 25 u, and four hydrogens on each face, which extra anions balance (two H₂O in an oxide). Restraints kept it within 21 Å, the anions apart, and each hydrogen on an anion near its face. That potential, with D3's dispersion, laid the sheet on the film and set the stack's height. Then r²SCAN+rVV10 relaxed its atoms for up to about eight steps at Γ, and r²SCAN at one other k-point lined up the sheet and the film's middle by the potentials at their atoms. The insulator's edges are medians over 6 cells of the glass alone, which PET-MAD quenched and r²SCAN relaxed. They are from PBE0 with 1/ε∞ of exact exchange, in one snapshot of PET-MAD's zero-point and 300 K vibrations. The sheet is cut from the 2H crystal, as r²SCAN+rVV10 relaxes that. Its edges are the free sheet's in HSE06, each moved as spin–orbit coupling moves r²SCAN's. The code is our DFT code, but for the crystal, the spin–orbit shifts and the glass's ε∞, which are VASP's.", "check_against_measurements": {"summary": "This method failed its check, against 20 barriers for holes by photoemission on MoS₂ and WS₂ of one or more layers. A change of insulator was 1.31 eV off (root mean square), where 0.5 was allowed and predicting no change gives 1.28. The values were 1.0 eV off, and the worst, one each of TiO₂ and ZnO, 2.5 eV. Three changes of channel on silica were 0.95 eV off, against 0.57. Six conduction edges by internal photoemission were from 0.4 eV too low to 1.4 eV too high. These figures are from before hydrogen was tethered to the anions in the melt. The channel's gap, which the barrier for electrons subtracts, is unchecked, as are the density, the permittivity and the bonds.", "properties": {}}, "caveats": ["The barriers rest on the dipoles of the film's faces, which the potential and the assumed amount of hydrogen set, and the standard errors leave that out. The potential feels no long-range field, and nothing keeps a film unpolarised. So a stack's barriers are for the film's middle, between faces whose own can differ by 2 eV. An insulator that is grown on a sheet may meet it quite differently, and its screening of the sheet's gap isn't included.", "A stack has a gap if r²SCAN gives it over 0.3 eV at its one k-point. The others are averaged in, and the mean is unsound if they are the majority.", "By our own rule, a cell is partly crystallised if its cations' strongest Bragg peak is over half a perfect crystal's. Glassy ones have 0.15 to 0.4 of it, and some lie between.", "The hybrid's gaps of these glasses can miss those of real films by about 2 eV either way. Silica's is 9.9 eV against a measured 8.9 (Afanas'ev and Stesmans, 2000).", "The quick quench leaves defects in some films, such as molecules of water, or silicon with under four anions."], "against_photoemission": "This very pair wasn't compared. In the check's Al₂O₃ on monolayer WS₂, the barrier for holes is 0.32 eV above one group's measured value. This design may miss by another amount.", "this_stack": {"electron_barrier_ev": 2.418, "hole_barrier_ev": 2.345, "r2scan_gap_at_one_k_point_ev": 2.293}, "mean_of_all_stacks": {"electron_barrier_ev": 2.429, "hole_barrier_ev": 2.337, "percent_with_a_gap": 100.0}, "partly_crystallised": false, "strongest_bragg_peak_of_the_cations": 0.18, "closest_pair_across_without_hydrogen": {"atoms": "S–O", "angstrom": 2.86}, "hydrogens_on_no_anion": 0, "oxygens_with_two_or_more_hydrogens": 0, "quench_ps": 15.0, "structure_from_learned_potential": {"lattice_angstrom": [[10.97, 0.0, 0.0], [-5.485, 9.5, 0.0], [0.0, 0.0, 25.07]], "sites_fractional": [["W", 0.1931, 0.6805, 0.0618], ["S", 0.8593, 0.3473, 0.0004], ["S", 0.8576, 0.3454, 0.1226], ["W", 0.3588, 0.0132, 0.0618], ["S", 0.026, 0.68, 0.9995], ["S", 0.0263, 0.6808, 0.1235], ["W", 0.1924, 0.1795, 0.0617], ["S", 0.8599, 0.8473, 0.9989], ["S", 0.8585, 0.8464, 0.1237], ["W", 0.3591, 0.5129, 0.0611], ["S", 0.0258, 0.1804, 0.9998], ["S", 0.0249, 0.1792, 0.124], ["W", 0.5257, 0.8469, 0.0609], ["S", 0.1918, 0.5128, 0.9994], ["S", 0.1944, 0.5149, 0.1245], ["W", 0.5264, 0.3463, 0.0615], ["S", 0.1927, 0.0137, 0.9993], ["S", 0.1923, 0.0134, 0.1244], ["W", 0.694, 0.6803, 0.0609], ["S", 0.3595, 0.3462, 0.9992], ["S", 0.3602, 0.3474, 0.1235], ["W", 0.8582, 0.0129, 0.0615], ["S", 0.5258, 0.6793, 0.9984], ["S", 0.5278, 0.6803, 0.1218], ["W", 0.6902, 0.1779, 0.0615], ["S", 0.3586, 0.8468, 0.999], ["S", 0.3604, 0.8473, 0.124], ["W", 0.8592, 0.5144, 0.0621], ["S", 0.5251, 0.1801, 0.9991], ["S", 0.5254, 0.18, 0.1241], ["W", 0.0261, 0.8475, 0.0616], ["S", 0.6938, 0.5134, 0.9998], ["S", 0.6921, 0.514, 0.1241], ["W", 0.0269, 0.3469, 0.0622], ["S", 0.6921, 0.0133, 0.9986], ["S", 0.6909, 0.0121, 0.1239], ["Al", 0.4608, 0.1095, 0.8127], ["Mg", 0.8989, 0.9234, 0.5637], ["O", 0.5711, 0.3993, 0.8978], ["Al", 0.9701, 0.1956, 0.3768], ["O", 0.3402, 0.9445, 0.266], ["Mg", 0.8111, 0.9216, 0.7966], ["Al", 0.5089, 0.7336, 0.6032], ["O", 0.6927, 0.1978, 0.6109], ["O", 0.1985, 0.9745, 0.7157], ["O", 0.3321, 0.0068, 0.4741], ["Al", 0.5644, 0.4005, 0.3191], ["Al", 0.0264, 0.0805, 0.4754], ["Mg", 0.931, 0.646, 0.8067], ["Al", 0.5095, 0.8364, 0.8224], ["O", 0.8289, 0.9771, 0.7109], ["Mg", 0.9934, 0.3891, 0.8346], ["O", 0.099, 0.0698, 0.2801], ["O", 0.2988, 0.0818, 0.602], ["O", 0.1084, 0.8218, 0.8103], ["O", 0.7395, 0.4757, 0.8006], ["Mg", 0.3251, 0.3854, 0.3902], ["Al", 0.9482, 0.6921, 0.5791], ["O", 0.0407, 0.539, 0.7779], ["Al", 0.5293, 0.4652, 0.6619], ["Mg", 0.7738, 0.3612, 0.3931], ["Al", 0.9993, 0.4324, 0.72], ["O", 0.039, 0.2868, 0.7146], ["O", 0.316, 0.0507, 0.3553], ["Al", 0.5476, 0.7309, 0.3902], ["Mg", 0.3302, 0.5194, 0.7901], ["O", 0.8647, 0.1168, 0.26], ["Mg", 0.2295, 0.7445, 0.786], ["O", 0.9186, 0.2758, 0.5459], ["O", 0.7856, 0.0046, 0.5886], ["Al", 0.2786, 0.0782, 0.4202], ["Al", 0.1653, 0.9991, 0.6518], ["O", 0.1595, 0.3698, 0.8233], ["O", 0.3207, 0.7816, 0.7123], ["O", 0.1365, 0.3062, 0.3486], ["O", 0.8942, 0.6592, 0.4387], ["O", 0.6082, 0.5137, 0.4902], ["O", 0.6409, 0.5608, 0.2832], ["Al", 0.5017, 0.8869, 0.719], ["O", 0.8986, 0.3783, 0.2446], ["Mg", 0.5017, 0.188, 0.5959], ["Al", 0.6495, 0.0553, 0.3818], ["Mg", 0.2149, 0.2224, 0.5827], ["O", 0.5866, 0.2589, 0.2971], ["O", 0.3825, 0.5807, 0.406], ["O", 0.0925, 0.0694, 0.537], ["O", 0.0193, 0.2298, 0.4474], ["O", 0.7839, 0.7342, 0.7941], ["O", 0.0237, 0.728, 0.2495], ["Al", 0.5193, 0.1054, 0.48], ["O", 0.1333, 0.513, 0.5122], ["Al", 0.7095, 0.5784, 0.4308], ["O", 0.0367, 0.8581, 0.6128], ["O", 0.8535, 0.9439, 0.4824], ["O", 0.0277, 0.0469, 0.7816], ["O", 0.3808, 0.3397, 0.3203], ["O", 0.8187, 0.3626, 0.6982], ["O", 0.5907, 0.8978, 0.4174], ["O", 0.5333, 0.5801, 0.6112], ["Mg", 0.7532, 0.2128, 0.2858], ["Al", 0.6936, 0.383, 0.8608], ["Al", 0.2075, 0.348, 0.6778], ["O", 0.4706, 0.4507, 0.7922], ["O", 0.5347, 0.751, 0.3231], ["O", 0.7969, 0.8276, 0.2668], ["O", 0.4827, 0.7016, 0.2272], ["Al", 0.7563, 0.1331, 0.5599], ["O", 0.6796, 0.9554, 0.8492], ["Al", 0.9931, 0.3508, 0.4859], ["O", 0.891, 0.2252, 0.8881], ["Mg", 0.6591, 0.8976, 0.4889], ["O", 0.802, 0.7117, 0.563], ["O", 0.5719, 0.8354, 0.6602], ["O", 0.083, 0.535, 0.6642], ["Mg", 0.2977, 0.5477, 0.2362], ["O", 0.8936, 0.0179, 0.3589], ["Mg", 0.0433, 0.4516, 0.5912], ["Al", 0.0506, 0.6122, 0.4756], ["O", 0.6064, 0.1896, 0.8599], ["O", 0.3578, 0.2625, 0.4364], ["Mg", 0.8494, 0.6835, 0.2897], ["O", 0.8789, 0.4688, 0.879], ["O", 0.3126, 0.1353, 0.805], ["O", 0.2997, 0.5195, 0.7093], ["O", 0.3506, 0.6827, 0.8292], ["O", 0.9071, 0.5288, 0.338], ["O", 0.3553, 0.3738, 0.5369], ["O", 0.5294, 0.2413, 0.521], ["O", 0.6177, 0.0434, 0.5151], ["Al", 0.2075, 0.2496, 0.2957], ["O", 0.5768, 0.81, 0.7622], ["Mg", 0.028, 0.557, 0.2767], ["Mg", 0.2418, 0.607, 0.3693], ["O", 0.0985, 0.0177, 0.4287], ["O", 0.5987, 0.3691, 0.6335], ["Al", 0.7612, 0.377, 0.6329], ["Al", 0.4091, 0.2862, 0.7595], ["Al", 0.9117, 0.9967, 0.2895], ["Al", 0.7355, 0.1342, 0.8512], ["Mg", 0.4287, 0.8228, 0.2775], ["Al", 0.1486, 0.9812, 0.7804], ["O", 0.618, 0.0669, 0.7102], ["O", 0.1142, 0.1349, 0.6627], ["Al", 0.6531, 0.5635, 0.7775], ["Al", 0.451, 0.0807, 0.3094], ["O", 0.5413, 0.2351, 0.7587], ["O", 0.0722, 0.7338, 0.5267], ["O", 0.1824, 0.3759, 0.6102], ["O", 0.9916, 0.8083, 0.3454], ["Al", 0.9925, 0.6721, 0.381], ["Mg", 0.1608, 0.9237, 0.2965], ["Mg", 0.7331, 0.0365, 0.6585], ["Al", 0.626, 0.6171, 0.547], ["O", 0.4402, 0.9456, 0.8003], ["Al", 0.0017, 0.1071, 0.7189], ["O", 0.2084, 0.3434, 0.2366], ["O", 0.6416, 0.4402, 0.3848], ["Mg", 0.2963, 0.5116, 0.55], ["O", 0.6951, 0.7185, 0.407], ["Mg", 0.1931, 0.9484, 0.5365], ["O", 0.3692, 0.3293, 0.6942], ["O", 0.8093, 0.2365, 0.7927], ["O", 0.1393, 0.6755, 0.4123], ["O", 0.8911, 0.5141, 0.5956], ["Al", 0.4569, 0.3386, 0.4941], ["Mg", 0.6863, 0.7768, 0.707], ["Al", 0.6119, 0.7065, 0.2709], ["Al", 0.2645, 0.6352, 0.671], ["O", 0.2274, 0.6212, 0.2918], ["O", 0.8217, 0.2153, 0.3643], ["O", 0.9159, 0.4333, 0.4529], ["Al", 0.6961, 0.231, 0.7411], ["Mg", 0.9013, 0.8703, 0.4047], ["O", 0.5554, 0.7315, 0.5352], ["O", 0.6034, 0.1631, 0.4187], ["O", 0.6454, 0.5841, 0.7079], ["O", 0.329, 0.6662, 0.6044], ["O", 0.5782, 0.0233, 0.3171], ["H", 0.0371, 0.7422, 0.2115], ["H", 0.9341, 0.189, 0.2374], ["H", 0.2018, 0.2954, 0.2037], ["H", 0.8845, 0.3701, 0.2066], ["H", 0.9007, 0.4693, 0.9164], ["H", 0.92, 0.1914, 0.9181], ["H", 0.1383, 0.2735, 0.8249], ["H", 0.5401, 0.4638, 0.8881]]}, "structure_after_r2scan": {"lattice_angstrom": [[10.97, 0.0, 0.0], [-5.485, 9.5, 0.0], [0.0, 0.0, 25.07]], "sites_fractional": [["W", 0.2612, 0.6853, 0.0627], ["S", 0.9273, 0.3524, 0.0009], ["S", 0.9274, 0.35, 0.1241], ["W", 0.4268, 0.0177, 0.0628], ["S", 0.0937, 0.6846, 0.0002], ["S", 0.0948, 0.6854, 0.1252], ["W", 0.2606, 0.1841, 0.0629], ["S", 0.9272, 0.8512, 0.9998], ["S", 0.9266, 0.851, 0.1252], ["W", 0.4281, 0.5182, 0.063], ["S", 0.0937, 0.1842, 0.0], ["S", 0.0928, 0.1834, 0.1246], ["W", 0.5934, 0.85, 0.0627], ["S", 0.2617, 0.5186, 0.0001], ["S", 0.2611, 0.5188, 0.1252], ["W", 0.5937, 0.3512, 0.0632], ["S", 0.2607, 0.0182, 1.0], ["S", 0.2604, 0.0176, 0.1257], ["W", 0.7604, 0.6842, 0.0623], ["S", 0.4268, 0.3505, 0.0008], ["S", 0.4269, 0.351, 0.126], ["W", 0.9258, 0.0169, 0.0625], ["S", 0.5934, 0.6836, 0.9996], ["S", 0.5955, 0.6846, 0.1252], ["W", 0.7592, 0.1832, 0.0626], ["S", 0.4272, 0.8513, 1.0], ["S", 0.4278, 0.8516, 0.1254], ["W", 0.927, 0.5187, 0.0633], ["S", 0.5934, 0.185, 0.0003], ["S", 0.5936, 0.1839, 0.1257], ["W", 0.0942, 0.852, 0.0626], ["S", 0.7605, 0.517, 0.0007], ["S", 0.7603, 0.5185, 0.126], ["W", 0.095, 0.3517, 0.0624], ["S", 0.7593, 0.0168, 1.0], ["S", 0.7592, 0.0165, 0.1254], ["Al", 0.4452, 0.1118, 0.8142], ["Mg", 0.8783, 0.9198, 0.5632], ["O", 0.5915, 0.4457, 0.9008], ["Al", 0.9516, 0.1924, 0.3766], ["O", 0.3241, 0.9439, 0.2638], ["Mg", 0.7931, 0.9248, 0.7969], ["Al", 0.4947, 0.73, 0.6036], ["O", 0.6737, 0.1945, 0.6102], ["O", 0.1865, 0.9814, 0.7166], ["O", 0.3146, 0.0062, 0.4722], ["Al", 0.5486, 0.4014, 0.3171], ["Al", 0.0071, 0.0782, 0.4752], ["Mg", 0.9178, 0.6498, 0.7999], ["Al", 0.4927, 0.8372, 0.8239], ["O", 0.8135, 0.978, 0.7119], ["Mg", 0.9759, 0.3855, 0.8331], ["O", 0.0834, 0.0674, 0.2787], ["O", 0.2781, 0.0778, 0.6012], ["O", 0.0926, 0.8225, 0.8096], ["O", 0.7285, 0.4796, 0.8008], ["Mg", 0.3091, 0.3864, 0.3887], ["Al", 0.93, 0.6907, 0.5804], ["O", 0.0235, 0.5377, 0.777], ["Al", 0.5101, 0.4609, 0.6612], ["Mg", 0.758, 0.3611, 0.3929], ["Al", 0.982, 0.4319, 0.7189], ["O", 0.0214, 0.2866, 0.7149], ["O", 0.2982, 0.0511, 0.3533], ["Al", 0.5333, 0.7318, 0.3869], ["Mg", 0.3136, 0.518, 0.7906], ["O", 0.8526, 0.1196, 0.2589], ["Mg", 0.2174, 0.7476, 0.7875], ["O", 0.901, 0.2733, 0.5459], ["O", 0.7662, 0.0017, 0.5879], ["Al", 0.261, 0.0779, 0.4186], ["Al", 0.1472, 0.9975, 0.6523], ["O", 0.1437, 0.3675, 0.8246], ["O", 0.3073, 0.7806, 0.7132], ["O", 0.1185, 0.3003, 0.3485], ["O", 0.8741, 0.657, 0.4384], ["O", 0.5874, 0.5116, 0.4887], ["O", 0.6279, 0.5612, 0.2808], ["Al", 0.4886, 0.8816, 0.7176], ["O", 0.8775, 0.3812, 0.2446], ["Mg", 0.4813, 0.1835, 0.5952], ["Al", 0.6318, 0.0555, 0.3808], ["Mg", 0.1937, 0.219, 0.5825], ["O", 0.5672, 0.2581, 0.2949], ["O", 0.3683, 0.5826, 0.4031], ["O", 0.0714, 0.065, 0.5368], ["O", 0.9996, 0.2273, 0.4472], ["O", 0.7677, 0.7373, 0.7878], ["O", 0.012, 0.7265, 0.2494], ["Al", 0.5016, 0.105, 0.479], ["O", 0.1152, 0.5121, 0.5126], ["Al", 0.69, 0.5765, 0.4295], ["O", 0.0139, 0.8531, 0.6162], ["O", 0.8341, 0.9415, 0.4807], ["O", 0.0131, 0.0493, 0.7826], ["O", 0.3653, 0.3473, 0.3169], ["O", 0.8007, 0.3589, 0.6975], ["O", 0.5721, 0.8961, 0.4151], ["O", 0.5135, 0.573, 0.6096], ["Mg", 0.7356, 0.2128, 0.2848], ["Al", 0.6859, 0.392, 0.862], ["Al", 0.19, 0.3467, 0.678], ["O", 0.4547, 0.4468, 0.7937], ["O", 0.5235, 0.7518, 0.3194], ["O", 0.7863, 0.8288, 0.2637], ["O", 0.4697, 0.6962, 0.2236], ["Al", 0.7377, 0.1306, 0.5593], ["O", 0.662, 0.9563, 0.8516], ["Al", 0.9755, 0.3497, 0.486], ["O", 0.8741, 0.2217, 0.8889], ["Mg", 0.6391, 0.8946, 0.4874], ["O", 0.7842, 0.7092, 0.5625], ["O", 0.5604, 0.8292, 0.6611], ["O", 0.067, 0.5358, 0.6638], ["Mg", 0.2973, 0.5417, 0.2478], ["O", 0.8763, 0.0157, 0.3574], ["Mg", 0.0253, 0.4497, 0.5912], ["Al", 0.0303, 0.6112, 0.4767], ["O", 0.5906, 0.1976, 0.8615], ["O", 0.3422, 0.2624, 0.4342], ["Mg", 0.8365, 0.6819, 0.2888], ["O", 0.8667, 0.46, 0.8803], ["O", 0.2974, 0.1376, 0.8068], ["O", 0.2813, 0.5173, 0.71], ["O", 0.3351, 0.6813, 0.8297], ["O", 0.8942, 0.5293, 0.3379], ["O", 0.3312, 0.3676, 0.5351], ["O", 0.5097, 0.2396, 0.5202], ["O", 0.6, 0.0423, 0.5138], ["Al", 0.1893, 0.2458, 0.2954], ["O", 0.5631, 0.8131, 0.7639], ["Mg", 0.0164, 0.5562, 0.2771], ["Mg", 0.2263, 0.6148, 0.3721], ["O", 0.0813, 0.0178, 0.4284], ["O", 0.5784, 0.3635, 0.6334], ["Al", 0.7415, 0.373, 0.6323], ["Al", 0.3921, 0.2838, 0.7591], ["Al", 0.8971, 0.9969, 0.2883], ["Al", 0.7159, 0.1352, 0.8522], ["Mg", 0.4147, 0.8248, 0.2756], ["Al", 0.1342, 0.9839, 0.7812], ["O", 0.599, 0.0622, 0.7094], ["O", 0.0965, 0.1342, 0.6628], ["Al", 0.6363, 0.5611, 0.7776], ["Al", 0.4335, 0.0804, 0.3075], ["O", 0.5251, 0.2338, 0.759], ["O", 0.0534, 0.7336, 0.5276], ["O", 0.1645, 0.3746, 0.6105], ["O", 0.9757, 0.8078, 0.3452], ["Al", 0.975, 0.6719, 0.3814], ["Mg", 0.1445, 0.9216, 0.296], ["Mg", 0.7184, 0.034, 0.6583], ["Al", 0.6089, 0.6144, 0.5459], ["O", 0.4218, 0.9465, 0.8052], ["Al", 0.986, 0.1074, 0.7195], ["O", 0.1798, 0.3403, 0.238], ["O", 0.6252, 0.4401, 0.3827], ["Mg", 0.279, 0.5096, 0.5509], ["O", 0.6781, 0.7173, 0.405], ["Mg", 0.1758, 0.9484, 0.5344], ["O", 0.3508, 0.327, 0.6946], ["O", 0.788, 0.2316, 0.7928], ["O", 0.1214, 0.6785, 0.4142], ["O", 0.8723, 0.5116, 0.5957], ["Al", 0.4367, 0.3364, 0.493], ["Mg", 0.6777, 0.7747, 0.7104], ["Al", 0.6028, 0.7086, 0.2675], ["Al", 0.2484, 0.6341, 0.6716], ["O", 0.2166, 0.624, 0.2944], ["O", 0.8044, 0.2138, 0.3634], ["O", 0.8981, 0.4325, 0.4533], ["Al", 0.6775, 0.2262, 0.7403], ["Mg", 0.8838, 0.8694, 0.4044], ["O", 0.5401, 0.7304, 0.5352], ["O", 0.5858, 0.1629, 0.4176], ["O", 0.6246, 0.5772, 0.7079], ["O", 0.3155, 0.6659, 0.6054], ["O", 0.5605, 0.023, 0.3159], ["H", 0.0324, 0.7451, 0.2121], ["H", 0.9292, 0.1981, 0.2408], ["H", 0.1674, 0.2928, 0.2043], ["H", 0.8885, 0.3637, 0.2079], ["H", 0.8892, 0.4548, 0.9171], ["H", 0.9104, 0.1705, 0.9076], ["H", 0.1221, 0.2709, 0.8249], ["H", 0.5069, 0.4353, 0.8851]]}, "definitions": "The barrier for holes is the channel's valence edge less the insulator's, and that for electrons is the insulator's conduction edge less the channel's. By our own rule, the glass's valence edge passes over one filled level for every 20 anions, which in oxides usually puts it 0.2 to 0.7 eV under the highest, and with nitrogen can put it further. Its conduction edge passes over up to as many empty levels that are spread over fewer than ten atoms.", "run_times": ["r²SCAN and HSE06 on the channel in our DFT code, 2 runs (3 to 12 atoms): 22 to 28 s each on 16 vCPUs (AMD EPYC, Intel Xeon).", "melt, quench and vibrations of the glass with PET-MAD, 6 runs (131 atoms): 1,795 to 3,274 s each on 4 vCPUs (AMD EPYC, Intel Xeon).", "r²SCAN relaxation of the glass in our DFT code, 6 runs (131 atoms): 74 to 202 s each on 16 vCPUs (AMD EPYC, Intel Xeon).", "levels of the glass in our DFT code, once with HSE06 and twice with dielectric-dependent PBE0, 6 runs (131 atoms): 227 to 406 s each on 16 vCPUs (AMD EPYC).", "melt and quench of the film with PET-MAD, 16 runs (150 atoms): 1,201 to 4,047 s each on 4 vCPUs (AMD EPYC, Intel Xeon).", "relaxation of the sheet on the film with PET-MAD and D3, 16 runs (186 atoms): 597 to 1,230 s each on 4 vCPUs (AMD EPYC).", "r²SCAN+rVV10 relaxation of the stack in our DFT code, 16 runs (186 atoms): 49 to 216 s each on 16 vCPUs (AMD EPYC, Intel Xeon)."]}